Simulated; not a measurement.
{"material": "amorphous Al₇₆Hf₁₂Si₁₂ oxide", "nominal_atomic_percent": {"Al": 29.01, "Hf": 4.58, "O": 61.83, "Si": 4.58}, "how_its_cells_were_made": "The learned potential PET-MAD-S 1.6 cooled 6 melts of about 99 atoms (starting temperature 3100 to 3700 K) at 68 to 81 K/ps, with its pressure corrected to DFT's, to 45% of their starting temperature, and then to 300 K in a few ps. VASP, in r²SCAN+rVV10 without spin, then relaxed each glass's atoms and volume at 0 K. Springs kept the hot anions from pairing. So fast a quench leaves more disorder than a real glass has, and the composition may really crystallise or unmix.", "cell": "Number 6 of 6. One cell's values scatter about the glass's.", "atoms_in_the_cell": {"Al": 30, "Hf": 5, "O": 63, "Si": 4}, "structure": {"method": "A learned potential's quench, last relaxed in r²SCAN+rVV10 by our DFT code.", "cubic_cell_side_angstrom": 10.504, "positions_angstrom": {"Al": [[2.21, 3.97, 8.12], [2.78, 9.38, 1.07], [5.4, 5.8, 9.31], [1.71, 1.85, 10.26], [0.53, 2.68, 2.32], [3.08, 7.04, 8.71], [8.85, 1.89, 10.44], [8.32, 1.27, 2.94], [4.62, 2.76, 9.96], [5.75, 8.09, 7.28], [5.79, 7.78, 4.52], [6.89, 3.35, 8.62], [1.04, 1.61, 6.89], [2.48, 3.57, 4.96], [8.28, 6.68, 9.64], [6.73, 8.81, 9.78], [2.82, 6.0, 1.06], [10.27, 9.48, 6.71], [6.66, 4.83, 6.27], [5.43, 0.55, 7.64], [8.85, 7.68, 3.57], [8.37, 1.54, 6.2], [10.35, 10.01, 2.33], [3.26, 9.48, 5.81], [7.89, 5.74, 2.18], [3.49, 3.03, 2.22], [6.17, 2.05, 4.8], [0.1, 5.02, 3.7], [6.98, 9.15, 2.13], [6.4, 3.27, 1.33]], "Hf": [[4.81, 5.12, 3.9], [2.18, 9.91, 8.56], [9.65, 4.27, 7.18], [10.21, 4.57, 10.44], [1.77, 6.58, 5.86]], "O": [[3.55, 4.81, 2.14], [5.91, 3.74, 5.12], [1.09, 3.47, 3.89], [3.74, 0.04, 7.38], [6.44, 9.71, 0.65], [3.79, 0.13, 4.58], [6.0, 9.52, 8.35], [5.94, 9.3, 3.54], [1.29, 5.54, 0.34], [5.65, 1.95, 8.76], [1.61, 9.66, 2.48], [1.2, 6.43, 3.73], [9.04, 5.91, 3.56], [2.75, 8.42, 9.85], [4.92, 8.61, 5.86], [2.25, 2.93, 6.61], [3.78, 2.99, 3.93], [2.43, 8.16, 7.23], [8.43, 10.02, 2.66], [7.64, 7.52, 2.29], [6.56, 6.99, 9.93], [7.47, 7.6, 7.48], [3.8, 5.94, 10.09], [7.75, 7.92, 4.93], [4.74, 7.01, 8.13], [0.01, 2.4, 0.3], [10.13, 1.25, 2.77], [10.13, 4.18, 2.08], [8.53, 8.43, 9.77], [8.91, 10.42, 6.41], [2.08, 2.37, 1.51], [5.81, 1.27, 3.28], [2.99, 3.07, 9.46], [5.94, 4.04, 10.2], [6.38, 1.11, 6.28], [7.98, 1.99, 4.49], [8.62, 5.73, 0.59], [7.8, 2.13, 1.41], [10.36, 8.45, 3.3], [2.34, 5.68, 7.75], [8.4, 3.29, 9.52], [0.54, 3.86, 8.6], [0.11, 9.3, 8.49], [2.53, 0.27, 10.4], [3.13, 5.23, 5.16], [1.3, 10.4, 6.37], [4.11, 10.1, 1.93], [5.87, 6.19, 5.45], [9.36, 5.71, 8.7], [0.34, 5.09, 5.75], [4.96, 6.91, 3.24], [10.03, 2.35, 6.46], [6.09, 4.81, 7.95], [4.8, 2.47, 1.18], [10.0, 7.75, 6.25], [7.77, 3.22, 7.01], [2.3, 8.3, 4.71], [8.32, 5.59, 6.19], [1.25, 1.27, 8.59], [6.58, 4.59, 2.45], [2.51, 7.58, 1.86], [8.7, 0.48, 9.47], [10.38, 9.79, 0.58]], "Si": [[8.43, 7.22, 6.26], [1.57, 8.05, 3.2], [9.59, 9.67, 9.72], [4.77, 10.47, 3.32]]}}, "density": {"method": "The volume that VASP's r²SCAN+rVV10 gave after the learned potential's quench.", "known_error": "It was 4% from the measured density (root mean square) in 45 oxide glasses and dense films.", "g_per_cm3": 4.04}, "thermal_conductivity": {"method": "Calculated by the harmonic theory of Allen and Feldman, in r²SCAN+rVV10 without spin, by our plane-wave PAW DFT code. That relaxed the cell's atoms again at its volume, to 0.003 eV/Å, and found its force constants by perturbation theory, at 500 eV and Γ. They were interpolated to 4×4×4 wavevectors, with the long-ranged forces of the Born charges. A mode's diffusivity sums its couplings to the others by the heat flux, and we gave that sum's delta function a Gaussian's standard deviation of 1.5 meV, which is four spacings of the lower half of the modes. The modes have Bose–Einstein statistics, and the structure is frozen at every temperature. Anharmonicity, the long free paths of sound waves, any electrons' heat and a film's interfaces are left out.", "known_error": "It usually reads low, and it failed its check on films. For about 55 bulk oxide glasses at room temperature, it gave a median 0.8 of the measured value, and 0.65 to 1.1 for eight in ten. About a quarter of those were measured as diffusivities, which we multiplied by our own heat capacities. For 19 oxide and nitride films the median was 0.8 too, but that range was 0.5 to 1.6, and it predicted the changes between one laboratory's films no better than assuming none. In–Zn and In–Ga–Zn oxides read 0.45 to 0.75, and no oxide of Hf or Zr could be checked. Other temperatures are nearly unchecked, and the cold values can be much lower still, as Si₃N₄'s was at 100 K.", "at_300_k_w_per_m_k": 1.08, "along_x_y_and_z_at_300_k_w_per_m_k": [1.01, 1.15, 1.08], "by_temperature_w_per_m_k": {"100 K": 0.43, "150 K": 0.664, "200 K": 0.844, "250 K": 0.979, "300 K": 1.08, "400 K": 1.21, "500 K": 1.29, "600 K": 1.34}}, "dielectric_response": {"method": "Perturbation theory in r²SCAN+rVV10 by our DFT code, on a shifted 2×2×2 mesh, with the ions' part from the harmonic modes at Γ. One soft mode can dominate that part in a cell.", "known_error": "These weren't themselves checked against measurements. In 356 oxide cells both constants were a median 2% above those of a method in VASP, whose static constant erred by about 25% against measured oxides. That one was 1.6 to 1.8 times too high for five of nine films with much La or Zr, and only 0.4 to 0.6 of the four highest measured constants, those of Nb₂O₅, SrTa₂O₆, LaLuO₃ and a bismuth borate.", "electronic_dielectric_constant": 2.93, "static_dielectric_constant": 8.15, "mean_born_charges_e": {"Al": 2.78, "Hf": 4.36, "O": -1.88, "Si": 3.28}}, "run_times": ["r²SCAN+rVV10 relaxation, perturbation theory with a field and Allen–Feldman sums in our DFT code (102 atoms): 435 s on 16 vCPUs (AMD EPYC)."]}